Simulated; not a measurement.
{"formula": "ZrMn4B2", "space_group": "Cmmm", "property": "altermagnetism and spin splitting", "method": {"name": "r²SCAN", "program": "dft", "known_error": "Its classing of a given order agreed with a second analysis for all 137 antiferromagnets in our tests, so it is as sure as the calculated order and structure."}, "notes": ["The remaining notes are on the crystal's structure and ground state.", "r²SCAN can give a metal moments that are too large, or that the real one lacks, and can choose the wrong order."], "values": {"is_altermagnet": false, "largest_spin_moment_within_a_sphere_μB": 2.95}, "structure": {"cell": {"a": 3.403, "b": 13.27, "c": 3.609}, "sites": [["Zr", "2a", 0, 0, 0], ["Mn", "4i", 0, 0.326, 0], ["Mn", "4j", 0, 0.1761, 0.5], ["B", "4j", 0, 0.4325, 0.5]], "relaxed_in": "r²SCAN", "starting_structure": "a calculated one from the Alexandria database"}, "ground_state": {"method": "r²SCAN", "program": "dft", "energy_above_hull_meV_per_atom": 103, "magnetic_order": "antiferromagnetic"}, "notes_on_the_results": {"notes": ["In the calculated order, spins are opposed in all of the Mn1–Mn2 pairs at 2.48 Å and in none of the Mn2–Mn2 pairs at 2.60 Å. An element's sites are numbered as they come in the structure. The real crystal's pattern can be another.", "It isn't an altermagnet, since a translation takes one spin's atoms to the other's, which makes the two spins' bands the same at every k-point. None of the orders that were searched is one."]}}